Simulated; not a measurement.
{"formula": "NaGeOsO5", "space_group": "C2/c", "property": "band gap", "method": {"name": "HSE06, without phonons or spin–orbit coupling", "program": "dft", "known_error": "In our one test on a magnet of a 4d or 5d metal HSE06's gap was about 2 eV wider than the measured one, and in 44 magnetic insulators of 3d metals it missed by 0.7 eV on average."}, "notes": ["Whether the gap is direct is judged in the zone of the magnetic cell, which is twice as large as the crystal's primitive cell and folds its bands.", "Spin–orbit coupling, which is left out, may change this gap.", "The remaining notes are on the crystal's structure and ground state.", "The magnetic orders were compared without spin–orbit coupling, which is strong on Os, and can change which is lowest.", "r²SCAN can choose the wrong magnetic order, or give one to a crystal that really has none."], "caution": "The crystal's structure or ground state is in some doubt; see the notes after the results.", "values": {"band_gap_eV": 2.33, "gap_type": "indirect", "least_direct_gap_eV": 2.37, "band_gap_with_spin_orbit_eV": null}, "structure": {"cell": {"a": 6.694, "b": 8.849, "c": 7.222, "beta": 114.99}, "sites": [["Na", "4e", 0, 0.3298, 0.25], ["Ge", "4e", 0, 0.6879, 0.25], ["Os", "4a", 0, 0, 0], ["O", "4e", 0, 0.0616, 0.25], ["O", "8f", 0.109, 0.2035, 0.6109], ["O", "8f", 0.1939, 0.4358, 0.9231]], "relaxed_in": "r²SCAN", "starting_structure": "a calculated one from the Alexandria database"}, "ground_state": {"method": "r²SCAN", "program": "dft", "energy_above_hull_meV_per_atom": 0, "band_gap_eV": 1.1, "band_gap_with_spin_orbit_eV": 0.91, "magnetic_order": "antiferromagnetic"}, "notes_on_the_results": {"notes": ["HSE06 with spin–orbit coupling isn't set up here for magnets. The change that the coupling makes in r²SCAN would leave a gap of 2.14 eV, but what it does to this partly filled shell there needn't hold in HSE06.", "The remaining notes are on the crystal's structure and ground state.", "The ground state's band edges weren't searched for again with spin–orbit coupling, so its gap with that may be too wide."]}, "run_times": {"this_property": ["HSE06 single point with band energies (32 atoms, 3×3×3 k-mesh, bands at 7 k-points, spin-polarised): 88 s on 16 vCPUs (Intel Xeon)."]}}